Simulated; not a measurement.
{"formula": "Mg2SnS4", "space_group": "Pnma", "property": "large polarons", "method": {"name": "r²SCAN, by Fröhlich's model and Feynman's solution of it, from the band masses, the Born charges and the vibrations at Γ", "program": "dft", "known_error": "In our tests on six simple semiconductors and halides, the electrons' coupling lay within 20% of the value that follows from measurements in five (listed by Devreese, arXiv:cond-mat/0004497) and was half of it in CuCl (whose measured phonon we took from memory), and holes, edges of d or f bands and compounds of Pb, Bi or Po weren't tested."}, "notes": ["Spin–orbit coupling is left out. Where an edge is made of the levels of Sn, other than s levels, it can change that carrier's mass severalfold, and the other values change with the mass.", "Masses are in electron masses, at the polar phonons' energy from each band edge, and α is the Fröhlich coupling. The model leaves out short-range forces, which can trap a carrier whatever its α.", "Here k is in the reciprocal vectors of the cell that is given.", "The remaining notes are on the crystal's structure and ground state.", "The gap in r²SCAN is typically 20 to 30% too narrow, by our tests."], "structure": {"cell": {"a": 13.011, "b": 7.541, "c": 6.242}, "sites": [["Mg", "4a", 0, 0, 0], ["Mg", "4c", 0.2306, 0.25, 0.4987], ["Sn", "4c", 0.41, 0.25, 0.9247], ["S", "4c", 0.0752, 0.25, 0.7511], ["S", "4c", 0.4078, 0.25, 0.3036], ["S", "8d", 0.1683, 0.5041, 0.2428]], "relaxed_in": "r²SCAN", "starting_structure": "a calculated one from the Materials Project"}, "values": {"electron_frohlich_coupling": null, "electron_polaron_binding_meV": null, "electron_polaron_mass_m_e": null, "hole_frohlich_coupling": 2.27, "hole_polaron_binding_meV": 98, "hole_polaron_mass_m_e": 2.8, "mean_longitudinal_polar_phonon_meV": 42}, "ground_state": {"method": "r²SCAN", "program": "dft", "energy_above_hull_meV_per_atom": 10, "magnetic_order": "none"}, "notes_on_the_results": {"notes": ["ε∞ is 5.08 and ε₀ is 10.2, and 1/ε∞ − 1/ε₀, as a mean over directions, is 0.0991. The longitudinal polar modes that screen most lie between 31 and 52 meV.", "Electrons, at a point near k = (0, 0, 0.33): the conductivity mass is 0.69, and α uses ⟨√m⟩² = 0.74. Summed over the polar modes, α is 1.57, and with a mean phonon of 42 meV the length √(ħ/2mω) is 11.1 Å. The polaron is bound by 66.8 meV, and its mass is 0.95. With the band's anisotropy, the coupling is taken to add to the polaron's mass as α = 1.73 would in a round band. By direction and band, the masses run from about 0.46 to 1.7 or more, so one mass stands for them only roughly. None of these numbers for the electrons counts as a value, since in r²SCAN another valley at Γ, or a flat stretch of the band, lies within 0.05 eV of their edge, and the model leaves that out.", "Holes, at Γ: the conductivity mass is 1.7, and α uses ⟨√m⟩² = 1.6, over 3 bands. Summed over the polar modes, α is 2.27, and with a mean phonon of 42 meV the length √(ħ/2mω) is 7.6 Å. The polaron is bound by 97.9 meV, and its mass is 2.8. With the band's anisotropy, the coupling is taken to add to the polaron's mass as α = 2.53 would in a round band. The bands' mixing, which is left out, would make the polaron heavier. By direction and band, the masses run from about 0.28 to 3.5 or more, so one mass stands for them only roughly."]}, "run_times": {"this_property": ["r²SCAN DFPT Γ-point phonons, permittivity and Born charges with their ground state (28 atoms, 24 k-points, further k-points of its own for the field's response): 2.8 min on 16 vCPUs (AMD EPYC).", "r²SCAN single point with band energies, 2 runs (28 atoms, 18 k-points): 19 s (bands at 56 k-points) and 33 s (bands at 106 k-points) on 16 vCPUs (AMD EPYC).", "r²SCAN single point with band energies, 3 runs (28 atoms, 18 k-points): from 18 s (bands at 1 k-point) to 20 s (bands at 4 k-points) on 4 vCPUs (AMD EPYC), summing to 57 s.", "Together these used 63 vCPU-minutes."]}}